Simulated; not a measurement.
{"formula": "EuAuP", "space_group": "P6_3/mmc", "property": "orbital make-up of the electronic states", "method": {"name": "r²SCAN, with Löwdin's projections of the states", "program": "our DFT code", "known_error": "In our tests on 61 crystals, our DFT code and VASP agreed within 0.05 eV on a centre and 1 point on a share nine times in ten, but another choice of orbitals often changes a share by 10 to 60% of itself, and typically moves a centre by 0.1 eV, or by 0.3 for an early metal's d and 0.7 for a metal's p."}, "notes": ["Our DFT code projects the states on free atoms' orbitals, made orthogonal by Löwdin's method, and our own script averages over energy, so counts and shares are approximate.", "A shell's centre is the mean energy of the middle 80% of its filled states, over all its element's atoms, and its marks are the means around their 10% and 90% points. Its count includes its share of the bonds, so a formally empty shell has one too.", "Energies are from the Fermi level, and states are counted down to −12 eV, or −17 for Eu 5d and P 3p. A shell may have gaps between its marks, so its centre is a mean and needn't be a level. Weight in a distant band can pull a mark far out, and the centre too.", "Densities of states are of both spins, and are converged to about 5%, except beside narrow peaks and in dips. Those at the Fermi level are averaged over about 0.1 eV, so beside a steep edge they take in its tail.", "The rest of the states lies in shells that aren't named, such as most elements' outer s, or in no orbital, as between the atoms. Most metals' empty p shells aren't projected on, so their neighbours' counts and shares take in part of that weight.", "The d shell of Eu is wide enough to take in part of the neighbours' states, so its weight in the filled states and at the Fermi level can be too high.", "These states are calculated without spin–orbit coupling, which would split Au 5d and Eu 4f.", "The remaining notes are on the crystal's structure and ground state.", "r²SCAN puts Eu's filled 4f levels too high, which narrows the gap of a compound of divalent Eu or closes it, and its volume can be 5% too small.", "r²SCAN can choose the wrong magnetic order in a metal."], "structure": {"cell": {"a": 4.292, "c": 8.288}, "sites": [["Eu", "2a", 0, 0, 0], ["Au", "2c", "1/3", "2/3", 0.25], ["P", "2d", "1/3", "2/3", 0.75]], "relaxed_in": "r²SCAN", "starting_structure": "a measured one from the Crystallography Open Database"}, "values": {"filled_shells": {"Eu 5d": {"electrons_per_atom": 1.6, "centre_eV": null, "lower_mark_eV": null, "upper_mark_eV": -0.9}, "Eu 4f": {"electrons_per_atom": 6.9, "centre_eV": -0.33, "lower_mark_eV": -0.4, "upper_mark_eV": -0.2}, "Au 5d": {"electrons_per_atom": 9.5, "centre_eV": -5.66, "lower_mark_eV": -6.9, "upper_mark_eV": -3.8}, "P 3p": {"electrons_per_atom": 3.9, "centre_eV": -3.71, "lower_mark_eV": -7.0, "upper_mark_eV": -1.6}}, "states_at_the_fermi_level_per_eV_per_atom": 0.23, "mean_states_per_eV_per_atom_in_ranges_from_the_fermi_level": {"−1.5 to 0 eV": 1.66, "−0.3 to 0 eV": null, "0 to 0.3 eV": 0.24, "0 to 1.5 eV": 0.42}, "shares_at_the_fermi_level_percent": {"Eu 4f": 49, "Eu 5d": 28, "P 3p": 10, "Au 5d": 4, "the rest": 9}, "states_at_the_fermi_level_per_eV_per_atom_of_its_element": {"Eu 5d": 0.19, "Eu 4f": 0.34, "Au 5d": 0.027, "P 3p": 0.07}}, "ground_state": {"method": "r²SCAN", "program": "our DFT code", "energy_above_hull_meV_per_atom": 0, "magnetic_order": "ferromagnetic"}, "notes_on_the_results": {"notes": ["Part of Eu 5d lies far down, among the s bands, which pull its lower mark down to −10.5 eV, and can pull its centre too, which comes out at −4.18 eV, so neither is given as a value.", "No mean is given from −0.3 to 0 eV, since so many states lie near the range's far end that the table's steps of 0.05 eV, with a slight error in the Fermi level, could change it by over a tenth.", "Within 1.5 eV of the Fermi level the density of states, per eV and atom and averaged over about 0.1 eV, is highest (8.97) at −0.35 eV. It stays above half of that from −0.47 to −0.23 eV. Within 1.5 eV of the Fermi level it is lowest (0.096) at −0.70 eV."]}, "run_times": {"this_property": ["Our DFT code, r²SCAN single point with density of states (6 atoms, 500 k-points, 2,592-point k-mesh for the density of states, spin-polarised): 21 s on 16 vCPUs (AMD EPYC)."]}}